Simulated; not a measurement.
{"formula": "HfCuAl", "space_group": "Imma", "property": "optical response and colour of a metal", "method": {"name": "r²SCAN", "program": "dft", "known_error": "In our tests on 21 metals, its reflectance near 633 nm missed the measured one by 4 percentage points in the median, but by 19 to 28 in copper, TiN and AuAl₂, and in an earlier test by 38 in VN."}, "notes": ["The spectrum is that of independent particles, without local fields or spin–orbit coupling. The free electrons' damping isn't calculated, but taken as 0.1 eV. The transitions between bands are smeared by 0.1 eV, and their lifetimes, which would smooth peaks and dips, are left out.", "A reflectance is a flat surface's at normal incidence, and the colour is that of its mirror reflection in daylight. They and ε are means over polarisations. The film is free-standing and has that mean ε, and the sunlight is AM1.5G. The sphere is far smaller than the wavelength, and a value for a range is a mean over photon energy.", "r²SCAN puts the filled d bands of Cu too high, so any transitions from them begin too low, in a true metal by some tenths of an eV. These are the figures of the magnetic order that is given, and can change much with that order. The plasma energy and colour can be far off if the moments are false.", "The lowest plasmon is taken as the first energy at which ε₁ rises through zero with an ε₂ under 2, or under 5 if that zero is sharp. The strongest peak of energy loss can lie far higher. Over 8 eV ε₁ often grazes zero, so the plasmon can be many eV wide, and another zero could have counted. Its energy hasn't been tested against measurement.", "The remaining notes are on the crystal's structure and ground state.", "r²SCAN can give a metal moments that are too large, or that the real one lacks, and can choose the wrong order."], "values": {"unscreened_plasma_energy_of_free_electrons_eV": 4.0, "least_unscreened_plasma_energy_over_polarisations_eV": 3.76, "polarisation_of_plasmon_and_onset": "along b", "lowest_plasmon_eV": 16.74, "interband_onset_eV": null, "reflectance_percent": {"450 nm": 42, "550 nm": 54, "633 nm": 58, "650 nm": 60}, "permittivity_at_633_nm": {"ε1": -5.7, "ε2": 16}, "interband_ε2": {"0.5 eV": 67, "0.75 eV": 52, "1 eV": 37, "1.25 eV": 30, "1.5 eV": 27, "2 eV": 15, "3 eV": 9.6, "5 eV": 8.8}, "plasmonic_quality_−ε1/ε2_at_633_nm": 0.35, "colour_CIELAB": {"L*": 78, "a*": 0, "b*": 12, "C*": 12}, "sunlight_absorbed_by_an_opaque_piece_percent": 41, "daylight_through_a_10_nm_film_percent": 31, "width_of_hyperbolic_range_eV": 0.0, "absorption_of_a_small_sphere_in_water_um2_per_um3": {"400 to 700 nm": 21, "700 to 1350 nm": 5.0}, "mean_interband_ε2_from_800_to_2500_nm": 41}, "structure": {"cell": {"a": 5.102, "b": 5.198, "c": 7.147}, "sites": [["Hf", "4e", 0, 0.25, 0.625], ["Cu", "4c", 0.25, 0.25, 0.25], ["Al", "4a", 0, 0, 0]], "relaxed_in": "r²SCAN", "starting_structure": "a guess, made by putting other elements into another crystal's structure, and relaxing or resizing it with learned potentials"}, "ground_state": {"method": "r²SCAN", "program": "dft", "energy_above_hull_meV_per_atom": 38, "magnetic_order": "ferromagnetic"}, "notes_on_the_results": {"notes": ["The free electrons' plasma energy is 4.00 eV (3.8 along a, 4.4 along b and 3.8 along c). The plasmon is given for light polarised along b, where the crystal conducts best. That polarisation's ε₁ first rises through zero at 2.79 eV, but with an ε₂ of 9.1 that is too damped to count as a plasmon. The lowest zero that is sharp, or has little loss, is the plasmon at 16.74 eV.", "For light polarised along b, the ε₂ of the transitions between bands is already over 1 at 0.3 eV, the lowest energy that is looked at, so no onset is given. A clear window, in which it stays under 1 just above the plasmon, is looked for only where the plasmon lies under 5 eV.", "At 633 nm, depending on the polarisation, it reflects 59% along a, 59% along b and 56% along c, a contrast of 3 points.", "The absorption of a small sphere of it in water has no strong, clear peak between 0.5 and 5 eV, but rises to 52 μm² per μm³ by 5 eV. The sphere's plasmon needs ε₁ near −3.5 and a small ε₂.", "From 5.02 eV to 6.17 eV, ε₁ is negative for one polarisation and positive for another, and that is the widest of several such stretches. But to count as hyperbolic it has to be larger in size than ε₂ in both, and no such range is 0.05 eV wide. Within that stretch it comes nearest at 6.04 eV, where ε is −0.35 + 8.4i along a, 0.49 + 8.1i along b and −0.72 + 9.5i along c.", "The remaining notes are on the crystal's structure and ground state.", "The crystal lies 38 meV per atom above another structure of this formula, one from Alexandria in space group P-62m."]}, "run_times": {"this_property": ["r²SCAN single point with independent-particle optics (6 atoms, 1,024 k-points, 40 empty bands, k·p interpolation between the k-points, spin-polarised): 7.5 min on 16 vCPUs (AMD EPYC)."]}}